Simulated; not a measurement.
{"formula": "Ag2GaAlO4", "space_group": "P-3m1", "property": "point defect", "of": {"defect": "Si on Ga's site"}, "method": {"name": "HSE06 supercell at one k-point, with the atoms held where r²SCAN left them after a search in PBEsol, and corrected for its size", "program": "VASP 6.6.1, with our DFT code for the band gap and the permittivities, and pydefect 0.10.1 for the correction", "known_error": "Twenty donors' levels were 0.13 eV from measured ones on average, but the eight deeper than 0.1 eV were 0.3 off and the worst 1.2."}, "notes": ["Charges from +1 to −1 were calculated, in a supercell of 96 atoms whose images lie 10.2 Å apart. There, at one mean-value k-point, away from Γ, VASP relaxed nine defect structures with PBEsol, and then, with r²SCAN, the best at each charge that the defect held. A relaxation stops, often at its first step in the second functional, once it is predicted to gain under 4 meV more in the first or 8 meV in the second, and that gain is counted. One that runs out of steps may have up to 50 meV left. The size correction (after Kumagai and Oba) uses a static permittivity of 8.2 to 11.4 by axis.", "Only the nearest neighbours are listed, so longer bonds may be left out.", "The remaining notes are on the crystal's structure and ground state.", "r²SCAN puts Cu's and Ag's filled d levels too high, so such a compound's gap is typically 0.8 to 1.5 eV too narrow, and can close."], "caution": "Some of these results are doubtful; see the notes after them.", "structure": {"cell": {"a": 2.931, "c": 12.349}, "sites": [["Ag", "2d", "1/3", "2/3", 0.253], ["Ga", "1a", 0, 0, 0], ["Al", "1b", 0, 0, 0.5], ["O", "2d", "1/3", "2/3", 0.0827], ["O", "2d", "1/3", "2/3", 0.4238]], "relaxed_in": "r²SCAN", "starting_structure": "a calculated one from the Open Quantum Materials Database"}, "values": {"host_band_gap_eV": 2.42, "stable_charges": [1, 0], "transition_levels": [{"charges": "+1/0", "above_valence_band_eV": 2.37, "below_conduction_band_eV": 0.06, "kind": "shallow donor"}]}, "ground_state": {"method": "r²SCAN", "program": "our DFT code", "energy_above_hull_meV_per_atom": 8, "magnetic_order": "none"}, "notes_on_the_results": {"notes": ["VASP then ran HSE06 on two of the defect's structures and on the perfect cell, with the atoms held. Those are the states that were stable in r²SCAN or might become so, and the hybrid hasn't tested any other charge. The valence-band top is the perfect cell's highest level, moved by r²SCAN's step from its k-point to the true top, and the gap of 2.4 eV is HSE06's by our DFT code.", "As the Fermi level rises through the gap, the defect's charge goes from +1 to 0. (+1/0) is shallow: no deeper state of its electron was found, and a hydrogen-like model with a calculated band mass of 0.42 free-electron masses binds it by roughly 0.055 eV. No negative state was found to be stable in the gap.", "Counting from the valence-band top, the study from r²SCAN's energies, in the same gap, has (+1/0) shallow, about 0.055 eV from the conduction-band bottom by a hydrogen-like model.", "At a charge of +1, it has 6 O at 1.81 Å, where Ga had 6 O at 1.98 Å.", "In HSE06 some of the charge is in a band at a charge of 0, so that state is left out.", "At a charge of −1 the extra electrons spread widely from each of the search's usual starting structures that settled in PBEsol, whose conduction band lies too low. So three distorted starting structures were relaxed again at a k-point where that band lies 0.68 eV higher. None gave a settled structure with those electrons localised in the gap. A DX centre isn't ruled out.", "These further numbers aren't settled. A state at a charge of 0 isn't counted, since some of the charge is in a band. If it is counted, then by HSE06's own states, at +1 and 0, (+1/0) lies 0.16 eV inside the conduction band. The energy of so spread an electron depends on the cell. At its one k-point, the perfect crystal's lowest empty level lies 0.55 eV above the conduction-band bottom, and the electron gains up to 0.12 eV by exchange with itself.", "A shallow level's depth isn't the hybrid's own, since the model takes its mass and permittivity from the study in r²SCAN. HSE06 often makes so wide a gap too narrow, by a few tenths of an eV or, in the widest, by over 2 eV, so levels may lie further from one edge or both than is given, and one just inside the true gap may be missed."]}, "run_times": {"this_property": ["Our DFT code, r²SCAN single point (8 atoms, 128 k-points): 5 s on 4 vCPUs (AMD EPYC).", "Our DFT code, HSE06 single point with band energies (8 atoms, 225 k-points, bands at 3 k-points): 62 s on 16 vCPUs (AMD EPYC).", "Our DFT code, r²SCAN single point with band energies (8 atoms, 225 k-points, bands at 4 k-points): 7 s on 4 vCPUs (AMD EPYC).", "Our DFT code, r²SCAN DFPT Γ-point phonons, permittivity and Born charges with their ground state (8 atoms, 225 k-points, further k-points of its own for the field's response): 18 s on 16 vCPUs (AMD EPYC).", "pydefect, finite-size charge corrections, 9 runs: 2 to 4 s each on 4 vCPUs, summing to 26 s.", "Its runs, timed or not, include those on the perfect crystal, and the semilocal search for the defect's structures."]}}